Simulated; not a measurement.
{"formula": "TlOsBr6", "space_group": "C2/c", "property": "altermagnetism and spin splitting", "method": {"name": "r²SCAN+rVV10", "program": "dft", "known_error": "Its classing of a given order agreed with a second analysis for all 137 antiferromagnets in our tests, so it is as sure as the calculated order and structure."}, "notes": ["In the calculated order, spins are opposed in all of the Os–Os pairs at 6.64 Å and in none at 7.07 Å. The real crystal's pattern can be another.", "The values leave out spin–orbit coupling.", "The remaining notes are on the crystal's structure and ground state.", "Without a U, the gap in r²SCAN+rVV10 of a compound with moments on an open d shell can be several times too narrow.", "With spin–orbit coupling a gap in r²SCAN+rVV10 is usually too narrow, so it needn't be nearer the real one than the gap without.", "The magnetic orders were compared without spin–orbit coupling, which is strong on Os, and can change which is lowest.", "r²SCAN+rVV10 can choose the wrong magnetic order, or give one to a crystal that really has none."], "caution": "The crystal's structure or ground state is in some doubt; see the notes after the results.", "structure": {"cell": {"a": 10.113, "b": 8.607, "c": 11.22, "beta": 94.82}, "sites": [["Tl", "4e", 0, 0.5146, 0.25], ["Os", "4c", 0.25, 0.25, 0], ["Br", "8f", 0.0262, 0.1737, 0.9194], ["Br", "8f", 0.1882, 0.2066, 0.2066], ["Br", "8f", 0.1834, 0.4745, 0.5072]], "relaxed_in": "r²SCAN+rVV10", "starting_structure": "a calculated one from the Alexandria database"}, "values": {"is_altermagnet": false, "largest_spin_moment_within_a_sphere_μB": 1.58, "best_other_order_less_best_altermagnet_meV_per_magnetic_atom": -18}, "ground_state": {"method": "r²SCAN+rVV10", "program": "dft", "energy_above_hull_meV_per_atom": 0, "magnetic_order": "antiferromagnetic"}, "notes_on_the_results": {"notes": ["It isn't an altermagnet, since a translation takes one spin's atoms to the other's, which makes the two spins' bands the same at every k-point. Of the orders that were searched, the best altermagnet lies 18 meV per Os higher. That compares the best order of each sort on the structure and k-points of the search's rougher runs, and so leaves out what each gains by relaxing.", "The remaining notes are on the crystal's structure and ground state.", "The ground state's band edges weren't searched for again with spin–orbit coupling, so its gap with that may be too wide."]}}